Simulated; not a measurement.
{"formula": "Rb2HI", "space_group": "R-3m", "property": "refractive index and optical absorption", "method": {"name": "r²SCAN+rVV10 by independent particles, moved to HSE06's gap, without excitons, local fields, phonons or spin–orbit coupling", "program": "dft", "known_error": "In our tests on 54 crystals with direct gaps over 1.2 eV, it missed the refractive index measured below the gap by 3% on average, while Abbe numbers were about a quarter too high, and absorption near the edge was often only half the measured."}, "notes": ["The onsets rest on HSE06's gap, which is too narrow in such halides, and leave out excitons, which lower a real edge and so take back part of that error. In our tests on five, that gap lay from 1.5 eV under the measured edge of absorption to 0.3 above it.", "Coordinates of k are in the reciprocal axes of the conventional cell.", "The remaining notes are on the crystal's structure and ground state.", "The gap in r²SCAN+rVV10 is typically 20 to 30% too narrow, by our tests."], "caution": "Some of these results are doubtful; see the notes after them.", "structure": {"cell": {"a": 4.689, "c": 23.512}, "sites": [["Rb", "6c", 0, 0, 0.2662], ["H", "3a", 0, 0, 0], ["I", "3b", 0, 0, 0.5]], "relaxed_in": "r²SCAN+rVV10", "starting_structure": "a calculated one from the Alexandria database"}, "values": {"refractive_index_at_long_wavelengths": 1.68, "electronic_permittivity": 2.82, "refractive_index_at_589_nm": 1.72, "refractive_index_at_589_nm_by_polarisation": {"across c": 1.71, "along c": 1.74}, "birefringence_at_long_wavelengths": 0.023, "birefringence_at_589_nm": 0.026, "abbe_number": 23, "onset_of_direct_absorption_at_1_per_μm_eV": 4.53, "onset_above_band_gap_eV": 0.11, "onset_of_direct_absorption_at_10_per_μm_eV": 4.7, "direct_absorption_at_589_nm_per_μm": 0, "efficiency_of_an_ideal_solar_cell_0.5_μm_thick_by_direct_absorption_percent": 0.0}, "ground_state": {"method": "r²SCAN+rVV10", "program": "dft", "energy_above_hull_meV_per_atom": 45, "magnetic_order": "none"}, "notes_on_the_results": {"notes": ["Every transition is moved up by 0.62 eV, which makes the least direct gap 4.52 eV, as in HSE06. The band gap in HSE06 is 4.43 eV, and without phonons nothing is absorbed between the two.", "The transition across r²SCAN+rVV10's least direct gap, at the zone-boundary point k = (0, 0, 1.5), is allowed: its Kane energy 2|p|²/m is 2.91 eV, as a mean over polarisations (0.00 across c and 8.7 along c).", "The polarisations' onsets lie close together: their spread, from where one reaches 1 per μm to where all do, is 0.02 eV.", "Up to 12 eV, the mean ε₂, smoothed by 0.1 eV, has peaks of 2.7 at 5.3 eV, 4.1 at 6.7 eV, 3.2 at 7.7 eV and 3.1 at 9.9 eV.", "Spin–orbit coupling, which is left out, narrows the least direct gap by 0.07 eV, and may move the onsets by as much."]}, "run_times": {"this_property": ["HSE06 single point with band energies (4 atoms, 32 k-points, bands at 1 k-point): 6 s on 16 vCPUs (Intel Xeon).", "r²SCAN+rVV10 single point with independent-particle optics (4 atoms, 108 k-points, 44 bands, k·p interpolation between the k-points): 18 s on 4 vCPUs (Intel Xeon).", "r²SCAN+rVV10 single point with independent-particle optics (4 atoms, 108 k-points, 1 k-point for the optics, 13 empty bands): 12 s on 4 vCPUs (Intel Xeon).", "Together these used 3.6 vCPU-minutes."]}}